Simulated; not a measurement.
{"title": "On HfF₄(100), one Hf atom takes 2 N₂H₄", "sort": "ligand addition", "process": "A model of a step in thermal atomic layer etching. Materials and reagents are varied systematically, so this pair needn't be a known or workable etch.", "surface": "HfF₄(100). The reacting atom is one of the top Hf atoms, chosen for its low coordination. It starts with 6 F as neighbours, of which 1 F is terminal.", "notation": "Each energy is that of its equation's right side less the left, so it's negative where energy is released. What isn't in square brackets is a gas.", "series": [{"series": "On fluorides and fluorinated surfaces, a metal atom takes 2 N₂H₄", "what_changes": "the surface", "here": "HfF₄(100)"}, {"series": "On HfF₄(100), one Hf atom takes 2 of a neutral base", "what_changes": "the ligand", "here": "N₂H₄"}, {"series": "On HfF₄(100), one Hf atom takes one N₂H₄ after another", "what_changes": "their number", "here": 2}], "method": {"slab": "The slab was cut from the crystal, at r²SCAN+rVV10's lattice, as a stoichiometric and nonpolar one whose ending the learned potential PET-MAD chose. Both its sides were relaxed in r²SCAN+rVV10 before its lowest atoms were held. For this record DFT relaxed all but the 54 held atoms of the slab's 160 (Hf₃₂F₁₂₈), in a periodic cell of 12.51 by 12.51 Å at 104° (1.52 nm²) that is 32.5 Å high.", "dft": "Plane-wave PAW DFT in our DFT code, with a cutoff of 570 eV (around which the plane waves fade out), the Γ point alone, Gaussian smearing of 0.02 eV and a dipole correction. Each gas is one molecule in a box, at the same cutoff. Structures were converged on r²SCAN+rVV10's own forces, to 0.03 eV/Å unless a doubt says otherwise, by our optimiser, in which a learned potential only chooses the next point. Each energy is then a single point with a search for lower electronic states, magnetic ones included. The values in HSE06-D3(BJ), rev-vdW-DF2, RPBE and ωB97M-V are such single points on r²SCAN+rVV10's structures, and not those methods' own minima or saddles. RPBE has no dispersion term, so can put a state that dispersion binds, as it does a large adsorbed molecule, far too high.", "search": "Each changed surface was searched with the potential PET-MAD-S 1.6, learned from r²SCAN without spin, with D3(BJ) added, in 192 to 480 relaxations from random starts, short hot dynamics, ligands placed anew and hops of anions. Only forms in which every ligand is whole and bonded to the reacting atom, and no other metal atom has moved by over 1.6 Å, were counted. Those counts include a deeper search, from new starts and with more moves of anions, for the surface with 2 N₂H₄ on its Hf atom and the surface without its Hf atom and 4 F. The vacancy was also searched without the limit on moves, which gained 0.1 eV at most. More starts were then made from these states' forms and their relatives' (with other ligands, or more or fewer, on this slab or a like one), and most were first relaxed and ranked with a second learned potential. Such a start led DFT to the given form of [the surface with 2 N₂H₄ on its Hf atom]. This record's counts and times leave out that ranking, and the starts that weren't kept. Molecules' shapes and spins were searched with the learned potential OrbMol-v2. DFT relaxed the lowest one or few of each, and its own lowest is given. A lower form may exist.", "crystal": "The bulk crystal is HfF₄ in the space group C2/c, relaxed in r²SCAN+rVV10, with a 3×3×4 mesh of k-points."}, "known_errors": ["This sort of step hasn't been checked against measurements on surfaces.", "A search with twice the effort and another seed led DFT to a form of one of the changed surfaces over 0.1 eV lower in 11 of 46 repeated cases (by up to 1.33 eV). Those repeats were made without any deeper search. On halides, slabs with 1.5 to 2.1 times the atoms changed 12 cases' energies by 0.076 eV on average (2.1% of their mean size), and by at most 0.22. VASP, on the same structures and where it found the same total moments, changed 26 cases' energies by 0.035 eV on average (1.3% of their mean size), and by at most 0.18. A finer k-mesh changed 24 cases' energies by 0.007 eV on average (0.2% of their mean size), and by at most 0.08.", "With two or more ligands on the atom, one search alone can miss a far lower form. ", "Molecules and crystals passed our check of the changes between like cases, against measured or tabulated enthalpies, which include the vibrations that these energies lack. r²SCAN+rVV10's mean errors, with their shares of the enthalpies' mean size, were 0.17 eV (5%) for 19 sublimations of halides, 0.10 eV (9%) for 13 gaseous dimers and adducts, 0.31 eV (33%) for 9 gas reactions that each exchange two to four F for Cl (half of it from InF₃ alone) and 0.33 eV (35%) for 4 reactions that form gaseous acetylacetonates. In the first two groups its values mostly lie above the enthalpies. On r²SCAN+rVV10's structures the four shares were 4, 8, 50 and 52% in HSE06-D3(BJ); 11, 10, 39 and 46% in rev-vdW-DF2; 43, 42, 41 and 53% in RPBE; 4, 5, 35 and 24% in ωB97M-V.", "Energies are electronic ones, extrapolated to no smearing, with no zero-point, thermal or entropy terms and no spin–orbit coupling. They hold for this slab and coverage, and the slab's size wasn't varied for this case.", "These are differences between minima. No barrier was calculated, nor any decomposition of the ligands, and each gas is the one written molecule, though some would condense or form larger ones."], "values": [{"quantity": "energy to take up the last ligand", "definition": "[the surface with 1 N₂H₄ on its Hf atom] + N₂H₄ → [the surface with 2 N₂H₄ on its Hf atom]", "eV": {"r²SCAN+rVV10": -1.6, "HSE06-D3(BJ)": -1.38, "rev-vdW-DF2": -1.34, "RPBE": -0.38, "ωB97M-V": -1.59}, "agreement": "The 4 methods with dispersion agree on the sign, and span 0.26 eV, or 16% of r²SCAN+rVV10's value. RPBE, without dispersion, has the same sign as r²SCAN+rVV10."}, {"quantity": "energy for the atom to leave with its ligands", "definition": "[the surface with 2 N₂H₄ on its Hf atom] → [the surface without its Hf atom and 4 F] + HfF₄(N₂H₄)₂", "eV": {"r²SCAN+rVV10": 4.97, "HSE06-D3(BJ)": 4.27, "rev-vdW-DF2": 3.73, "RPBE": 0.54, "ωB97M-V": 5.03}, "agreement": "The 4 methods with dispersion agree on the sign, and span 1.30 eV, or 26% of r²SCAN+rVV10's value. RPBE, without dispersion, has the same sign as r²SCAN+rVV10."}, {"quantity": "energy for the atom to leave as its plain halide", "definition": "[the starting surface] → [the surface without its Hf atom and 4 F] + HfF₄", "eV": {"r²SCAN+rVV10": 3.65, "HSE06-D3(BJ)": 3.23, "rev-vdW-DF2": 2.69, "RPBE": 0.81, "ωB97M-V": 3.69}, "agreement": "The 4 methods with dispersion agree on the sign, and span 1.00 eV, or 27% of r²SCAN+rVV10's value. RPBE, without dispersion, has the same sign as r²SCAN+rVV10."}, {"quantity": "energy of the whole removal from this site", "definition": "[the starting surface] + 2 N₂H₄ → [the surface without its Hf atom and 4 F] + HfF₄(N₂H₄)₂", "eV": {"r²SCAN+rVV10": 1.28, "HSE06-D3(BJ)": 1.07, "rev-vdW-DF2": 0.62, "RPBE": -0.52, "ωB97M-V": 1.38}, "agreement": "The 4 methods with dispersion agree on the sign, and span 0.76 eV, or 59% of r²SCAN+rVV10's value. RPBE, without dispersion, has the opposite sign to r²SCAN+rVV10."}, {"quantity": "energy of the whole removal from the bulk crystal", "definition": "[one Hf atom's share of the bulk crystal] + 2 N₂H₄ → HfF₄(N₂H₄)₂", "eV": {"r²SCAN+rVV10": 0.36, "HSE06-D3(BJ)": 0.23, "rev-vdW-DF2": -0.09, "RPBE": -0.84, "ωB97M-V": 0.46}, "agreement": "The 4 methods with dispersion disagree on the sign, and span 0.55 eV, or 153% of r²SCAN+rVV10's value. RPBE, without dispersion, has the opposite sign to r²SCAN+rVV10."}], "states": {"about": "All of these are r²SCAN+rVV10's, unless a key names another method. An atom's number is its place in the cell, and a bonded neighbour is any atom within about 1.3 times the sum of the covalent radii. A slab's gap and edges are those of the whole thin slab at its k-points, surface states and underside included, so they aren't the material's own. Where a molecule has no bound empty level, its LUMO is a state of its box. The dipole is the whole cell's, and is positive where its positive end is on top. Numbers differ from state to state. Positions are those of the reacting atom, its ligands and their bonded neighbours, or of the atoms around a vacancy, with the vacuum along +z.", "each": [{"state": "the starting surface", "formula": "Hf₃₂F₁₂₈", "bonded_neighbours_Å": {"Hf30": "F148 1.87, F128 2.01, F134 2.02, F117 2.02, F139 2.04, F109 2.11"}, "bonds_that_tie_it_to_the_surface_Å": {"Hf30": [2.01, 2.02, 2.02, 2.04, 2.11]}, "bader_charges_e": {"Hf30": 2.91}, "gap_eV": {"r²SCAN+rVV10": 6.05, "HSE06-D3(BJ)": 7.61}, "band_edges_from_the_vacuum_eV": {"r²SCAN+rVV10": {"highest_filled": -10.83, "lowest_empty": -4.78}, "HSE06-D3(BJ)": {"highest_filled": -11.99, "lowest_empty": -4.38}}, "dipole_e_Å": 0.0, "positions_Å": "Hf30 4.20 6.51 17.83; F109 5.38 6.00 16.17; F117 4.10 4.52 18.15; F128 5.95 7.34 18.35; F134 3.69 8.34 17.14; F139 2.76 6.08 16.46; F148 3.32 6.80 19.46"}, {"state": "the surface with 1 N₂H₄ on its Hf atom", "formula": "Hf₃₂N₂H₄F₁₂₈", "other_starts_relaxed_by_dft_lie_higher_by_eV": [0.0, 0.32, 0.35], "bonded_neighbours_Å": {"Hf30": "F148 1.90, F134 2.03, F117 2.05, F128 2.06, F109 2.09, F139 2.10, N161 2.47"}, "bonds_that_tie_it_to_the_surface_Å": {"Hf30": [2.03, 2.05, 2.06, 2.09, 2.1]}, "ligands'_bonds_to_metal_atoms_Å": ["N₂H₄: N161–Hf30 2.47, N162–Hf32 2.56"], "rise_from_its_starting_place_Å": 0.06, "bader_charges_e": {"Hf30": 2.9, "N161": -0.79, "sum over the ligands": 0.18}, "gap_eV": {"r²SCAN+rVV10": 5.19, "HSE06-D3(BJ)": 6.52}, "dipole_e_Å": 0.49}, {"state": "the surface with 2 N₂H₄ on its Hf atom", "formula": "Hf₃₂N₄H₈F₁₂₈", "other_starts_relaxed_by_dft_lie_higher_by_eV": [0.15, 0.16, 0.41, 0.48], "bonded_neighbours_Å": {"Hf30": "F148 1.93, F134 2.07, F117 2.07, F128 2.10, F109 2.12, F139 2.16, N167 2.38, N161 2.56"}, "bonds_that_tie_it_to_the_surface_Å": {"Hf30": [2.07, 2.07, 2.1, 2.12, 2.16]}, "ligands'_bonds_to_metal_atoms_Å": ["N₂H₄: N161–Hf30 2.56, N162–Hf32 2.50", "N₂H₄: N167–Hf30 2.38"], "rise_from_its_starting_place_Å": 0.13, "bader_charges_e": {"Hf30": 2.88, "N161": -0.75, "N167": -0.77, "sum over the ligands": 0.31}, "gap_eV": {"r²SCAN+rVV10": 3.73, "HSE06-D3(BJ)": 5.01}, "band_edges_from_the_vacuum_eV": {"r²SCAN+rVV10": {"highest_filled": -7.47, "lowest_empty": -3.74}, "HSE06-D3(BJ)": {"highest_filled": -8.32, "lowest_empty": -3.31}}, "dipole_e_Å": 0.87, "positions_Å": "Hf30 4.23 6.51 17.97; Hf32 -0.86 8.01 17.07; F109 5.41 5.96 16.29; F117 3.55 4.57 18.29; F128 5.92 7.74 18.09; F134 3.65 8.34 17.19; F139 2.82 6.08 16.38; F148 4.20 6.96 19.84; N161 1.91 6.94 18.96; N162 0.56 6.58 18.56; H163 1.92 7.95 19.10; H164 2.10 6.54 19.88; H165 0.62 5.61 18.26; H166 -0.03 6.57 19.39; N167 5.90 5.13 18.97; N168 7.32 5.30 18.76; H169 5.69 4.17 18.72; H170 5.67 5.19 19.96; H171 7.79 4.56 19.28; H172 7.58 6.18 19.20"}, {"state": "N₂H₄", "formula": "N₂H₄", "other_starts_relaxed_by_dft_lie_higher_by_eV": [0.12], "bader_charges_e": {"N1": -0.69}}, {"state": "the surface without its Hf atom and 4 F", "formula": "Hf₃₁F₁₂₄", "other_starts_relaxed_by_dft_lie_higher_by_eV": [0.05, 0.13, 0.31], "bonded_neighbours_Å": {"F136": "Hf30 1.91", "F115": "Hf24 1.88", "Hf21": "F126 1.88, F138 1.89, F108 2.01, F109 2.11, F125 2.13, F112 2.14", "Hf24": "F115 1.88, F140 1.89, F141 2.03, F116 2.07, F121 2.11, F130 2.13", "Hf29": "F143 1.86, F129 2.03, F123 2.05, F128 2.06, F127 2.06, F137 2.08", "Hf22": "F52 2.02, F50 2.03, F112 2.04, F53 2.04, F45 2.08, F118 2.08, F111 2.09", "F126": "Hf21 1.88", "Hf25": "F139 1.88, F131 1.91, F122 2.13, F141 2.14, F117 2.15, F114 2.16, F108 2.20"}, "gap_eV": {"r²SCAN+rVV10": 5.8, "HSE06-D3(BJ)": 7.39}, "dipole_e_Å": -0.1, "positions_Å": "Hf21 -1.84 -3.47 17.81; Hf22 -2.16 -6.42 15.01; Hf24 2.93 2.53 17.92; Hf25 -0.41 0.39 17.89; Hf29 2.57 10.26 16.90; F115 2.97 4.06 19.01; F126 -1.27 -4.56 19.22; F136 2.88 6.15 16.21"}, {"state": "HfF₄(N₂H₄)₂", "formula": "HfN₄H₈F₄", "other_starts_relaxed_by_dft_lie_higher_by_eV": [0.1], "bonded_neighbours_Å": {"Hf1": "F2 1.91, F3 1.92, F5 1.96, F4 1.96, N12 2.38, N6 2.43"}, "bader_charges_e": {"Hf1": 2.79, "F2": -0.72, "F3": -0.73, "F4": -0.75, "F5": -0.75, "N6": -0.77, "N12": -0.8}, "homo_lumo_gap_eV": {"r²SCAN+rVV10": 5.99, "HSE06-D3(BJ)": 6.59}, "positions_Å": "Hf1 7.83 8.17 8.45; F2 6.20 8.55 9.38; F3 8.12 6.28 8.63; F4 9.14 8.81 9.77; F5 7.24 8.20 6.59; N6 9.94 8.04 7.26; N7 10.87 9.08 7.61; H8 9.74 8.12 6.27; H9 10.31 7.11 7.43; H10 10.85 9.12 8.63; H11 11.81 8.83 7.32; N12 8.17 10.46 7.89; N13 7.35 11.01 6.84; H14 8.00 11.00 8.74; H15 9.17 10.52 7.69; H16 7.89 11.70 6.32; H17 7.12 10.24 6.23"}, {"state": "HfF₄", "formula": "HfF₄", "bonded_neighbours_Å": {"Hf1": "F5 1.89, F2 1.89, F4 1.89, F3 1.89"}, "bader_charges_e": {"Hf1": 2.78, "F5": -0.69}}]}, "run_times": ["r²SCAN+rVV10 relaxation in our DFT code, with the learned potential PET-MAD choosing the steps, 18 runs (155 to 172 atoms): 59 to 383 s each on 16 vCPUs (AMD EPYC, AMD EPYC 9755, Intel Xeon).", "r²SCAN+rVV10 single point in our DFT code, with a search for lower electronic states, 18 runs (155 to 172 atoms): 144 to 752 s each on 16 vCPUs (AMD EPYC, AMD EPYC 9755, Intel Xeon, Intel Xeon 6975P-C).", "search for low forms with the learned potential PET-MAD and D3(BJ), 5 runs (155 to 172 atoms): 2,304 to 5,680 s each on 16 vCPUs (AMD EPYC, Intel Xeon).", "search for low forms with the learned potential PET-MAD and D3(BJ), 3 runs (155 to 160 atoms): 2,916 to 3,122 s each on 32 vCPUs (AMD EPYC).", "rev-vdW-DF2 single point in our DFT code, with a search for lower electronic states, 5 runs (155 to 172 atoms): 68 to 262 s each on 16 vCPUs (AMD EPYC, AMD EPYC 9755).", "RPBE single point in our DFT code, with a search for lower electronic states, 5 runs (155 to 172 atoms): 55 to 189 s each on 16 vCPUs (AMD EPYC, AMD EPYC 9755).", "HSE06-D3(BJ) single point in our DFT code, with a search for lower electronic states, 2 runs (155 to 160 atoms): 26 to 29 s each on one H200.", "ωB97M-V single point in our DFT code, with a search for lower electronic states, 2 runs (155 to 160 atoms): 72 to 75 s each on one H200.", "HSE06-D3(BJ) single point in our DFT code, with a search for lower electronic states, 3 runs (155 to 172 atoms): 26 to 27 s each on one H100.", "ωB97M-V single point in our DFT code, with a search for lower electronic states, 3 runs (155 to 172 atoms): 77 to 86 s each on one H100.", "search for a molecule's low forms with the learned potential OrbMol-v2, 3 runs (5 to 17 atoms): 16 to 71 s each on 8 vCPUs (AMD EPYC, Intel Xeon).", "r²SCAN+rVV10 relaxation of a molecule in our DFT code, with the learned potential OrbMol-v2 choosing the steps, 5 runs (5 to 17 atoms): 21 to 75 s each on 16 vCPUs (AMD EPYC, Intel Xeon).", "r²SCAN+rVV10 single point of a molecule in our DFT code, with a search for lower electronic states, 3 runs (5 to 6 atoms): 27 to 57 s each on 8 vCPUs (AMD EPYC).", "rev-vdW-DF2 single point of a molecule in our DFT code, with a search for lower electronic states, 2 runs (5 to 6 atoms): 22 to 45 s each on 8 vCPUs (AMD EPYC).", "RPBE single point of a molecule in our DFT code, with a search for lower electronic states, 2 runs (5 to 6 atoms): 11 to 24 s each on 8 vCPUs (AMD EPYC).", "HSE06-D3(BJ) single point of a molecule in our DFT code, with a search for lower electronic states (6 atoms): 21 s on 8 vCPUs (AMD EPYC).", "ωB97M-V single point of a molecule in our DFT code, with a search for lower electronic states (6 atoms): 74 s on 8 vCPUs (AMD EPYC).", "r²SCAN+rVV10 single point of a molecule in our DFT code, with a search for lower electronic states, 2 runs (17 atoms): 48 to 71 s each on 16 vCPUs (AMD EPYC, AMD EPYC 9755).", "rev-vdW-DF2 single point of a molecule in our DFT code, with a search for lower electronic states (17 atoms): 50 s on 16 vCPUs (AMD EPYC 9755).", "RPBE single point of a molecule in our DFT code, with a search for lower electronic states (17 atoms): 24 s on 16 vCPUs (AMD EPYC 9755).", "HSE06-D3(BJ) single point of a molecule in our DFT code, with a search for lower electronic states (17 atoms): 11 s on one H100.", "ωB97M-V single point of a molecule in our DFT code, with a search for lower electronic states, 2 runs (5 to 17 atoms): 17 to 30 s each on one H100.", "HSE06-D3(BJ) single point of a molecule in our DFT code, with a search for lower electronic states (5 atoms): 11 s on one H200.", "r²SCAN+rVV10 single point of the bulk crystal in our DFT code, with a search for lower electronic states (30 atoms): 32 s on 16 vCPUs (AMD EPYC).", "rev-vdW-DF2 single point of the bulk crystal in our DFT code, with a search for lower electronic states (30 atoms): 13 s on 16 vCPUs (AMD EPYC).", "RPBE single point of the bulk crystal in our DFT code, with a search for lower electronic states (30 atoms): 12 s on 16 vCPUs (AMD EPYC).", "HSE06-D3(BJ) single point of the bulk crystal in our DFT code, with a search for lower electronic states (30 atoms): 26 s on one H200.", "ωB97M-V single point of the bulk crystal in our DFT code, with a search for lower electronic states (30 atoms): 43 s on one H200."]}